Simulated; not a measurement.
{"formula": "RuHCl6", "space_group": "C2/m", "property": "band gap", "method": {"name": "HSE06, without phonons or spin–orbit coupling", "program": "dft", "known_error": "In our one test on a magnet of a 4d or 5d metal HSE06's gap was about 2 eV wider than the measured one, and in 44 magnetic insulators of 3d metals it missed by 0.7 eV on average."}, "notes": ["Whether the gap is direct is judged in the zone of the magnetic cell, which is twice as large as the crystal's primitive cell and folds its bands.", "The remaining notes are on the crystal's structure and ground state.", "r²SCAN+rVV10 can choose the wrong magnetic order, or give one to a crystal that really has none."], "caution": "The crystal's structure or ground state is in some doubt; see the notes after the results.", "structure": {"cell": {"a": 6.152, "b": 10.408, "c": 6.015, "beta": 113.14}, "sites": [["Ru", "2a", 0, 0, 0], ["H", "2c", 0, 0, 0.5], ["Cl", "4i", 0.2157, 0, 0.7473], ["Cl", "8j", 0.2429, 0.1542, 0.235]], "relaxed_in": "r²SCAN+rVV10", "starting_structure": "a calculated one from the Alexandria database"}, "values": {"band_gap_eV": 1.47, "gap_type": "indirect", "least_direct_gap_eV": 1.59}, "ground_state": {"method": "r²SCAN+rVV10", "program": "dft", "energy_above_hull_meV_per_atom": 31, "band_gap_eV": 0.7, "magnetic_order": "antiferromagnetic"}, "notes_on_the_results": {"notes": ["The remaining notes are on the crystal's structure and ground state.", "The ground state leaves out spin–orbit coupling, which is strong on Ru, and can change or remove the moments, and with them the order and any gap."]}, "run_times": {"this_property": ["HSE06 single point with band energies (16 atoms, 24 k-points, bands at 3 k-points, spin-polarised): 16 s on 16 vCPUs (AMD EPYC)."]}}